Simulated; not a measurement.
{"formula": "Sr2Ag4InGa3", "space_group": "P-4m2", "property": "relaxed structure and formation energy", "method": {"name": "r²SCAN", "program": "dft", "known_error": "On alloys and other crystals with few anions or none in our tests, it missed measured formation enthalpies by 0.05 eV per atom and volumes by 1.5% on average. Its competing phases and elements may have used any of our builds. Put on one zero, their energies agreed within 0.13 meV per atom in nine of ten, but about one magnetic run in fifty ended in another state."}, "notes": ["A learned potential took the relaxation's first steps, and DFT finished it. No distortion of lower symmetry was looked for, except any that an order of spins or orbitals brings, so the crystal may be unstable against one.", "The hull is built from a list of measured and predicted phases of these elements, in the same method. Most of those were relaxed by a learned potential and then loosely by DFT, which in a few left the potential's cell as it was.", "In our tests the cohesive energies of 22 transition metals missed by 0.4 eV per atom on average, and a compound carries its elements' errors in proportion.", "The states at the Fermi level are averaged over about 0.1 eV.", "A label such as Ag1 counts that element's sites, in the structure's order.", "The formation energy is relative to fcc Sr (ferromagnetic in r²SCAN, unlike the real metal; the moments lower that metal by about 8 meV per Sr atom), fcc Ag, tetragonal In and α-Ga.", "Our list of phases has no other structure of this formula, so none was compared."], "structure": {"cell": {"a": 4.518, "c": 11.101}, "sites": [["Sr", "2g", 0, 0.5, 0.2428], ["Ag", "1a", 0, 0, 0], ["Ag", "1b", 0.5, 0.5, 0], ["Ag", "2g", 0, 0.5, 0.6453], ["In", "1c", 0.5, 0.5, 0.5], ["Ga", "1d", 0, 0, 0.5], ["Ga", "2g", 0, 0.5, 0.8793]], "relaxed_in": "r²SCAN", "before_relaxation": {"source": "a calculated one from the Alexandria database", "space_group": "P-4m2", "cell": {"a": 4.549, "c": 11.294}, "sites": [["Sr", "2g", 0, 0.5, 0.2426], ["Ag", "1a", 0, 0, 0], ["Ag", "1b", 0.5, 0.5, 0], ["Ag", "2g", 0, 0.5, 0.6459], ["In", "1c", 0.5, 0.5, 0.5], ["Ga", "1d", 0, 0, 0.5], ["Ga", "2g", 0, 0.5, 0.8769]]}}, "values": {"formation_energy_eV_per_atom": -0.319, "energy_above_hull_meV_per_atom": 45, "cohesive_energy_eV_per_atom": 2.92, "band_gap_eV": 0.0, "states_at_fermi_level_per_eV_per_atom": 0.44, "unenhanced_sommerfeld_coefficient_mJ_per_K2_per_mol_of_atoms": 1.04, "density_g_per_cm3": 6.82, "volume_Å3_per_atom": 22.66, "magnetic_order": "none", "dimensions_of_bonding": 3, "is_polar": false, "nearest_neighbours_Å": {"Ag–Ga": 2.6, "Ag–In": 2.78, "Sr–Ag": 3.43}, "neighbours": {"Sr": "8 Ag (4 at 3.43 and 4 at 3.52 Å), 6 Ga (4 at 3.47 and 2 at 3.64 Å) and 2 In at 3.64 Å", "Ag1 and Ag2": "4 Ga at 2.63 Å, 4 Ag at 3.19 Å and 4 Sr at 3.52 Å [distorted cuboctahedron]", "Ag3": "3 Ga (1 at 2.60 and 2 at 2.78 Å), 2 In at 2.78 Å and 4 Sr at 3.43 Å", "In": "4 Ag at 2.78 Å, 4 Ga at 3.19 Å and 4 Sr at 3.64 Å [distorted cuboctahedron]", "Ga1": "4 Ag at 2.78 Å, 4 In at 3.19 Å and 4 Sr at 3.64 Å [distorted cuboctahedron]", "Ga2": "5 Ag (1 at 2.60 and 4 at 2.63 Å) and 4 Sr at 3.47 Å"}, "lowest_mixture_of_other_formulas": [{"formula": "SrGa2", "space_group": "P6/mmm", "share_of_atoms": 0.45, "formation_energy_eV_per_atom": -0.602, "structure_is_from": "the Materials Project"}, {"formula": "Ag", "share_of_atoms": 0.4}, {"formula": "SrIn2", "space_group": "P6_3/mmc", "share_of_atoms": 0.15, "formation_energy_eV_per_atom": -0.621, "structure_is_from": "the Materials Project"}], "energy_above_that_mixture_meV_per_atom": 45}, "notes_on_the_results": {"notes": ["No lower state came from starting with parallel or opposed spins."]}, "run_times": {"relaxation_and_ground_state": ["The learned potential PET-MAD, first guess at the structure, which DFT may not use (10 atoms): 14 s on 4 vCPUs (AMD EPYC).", "r²SCAN single point, 10 runs: from 14 s (10 atoms, 144 k-points, light settings) to 53 s (20 atoms, 72 k-points, spin-polarised, light settings) on 4 vCPUs (AMD EPYC), summing to 4.9 min.", "r²SCAN single point (20 atoms, 72 k-points, spin-polarised, light settings): 30 s on 16 vCPUs (AMD EPYC).", "r²SCAN relaxation (10 atoms, 192 k-points, 5 steps): 11 s on 16 vCPUs (AMD EPYC).", "r²SCAN single point with band energies (10 atoms, 196 k-points, bands at 121 k-points): 17 s on 16 vCPUs (AMD EPYC).", "Together these used 36 vCPU-minutes."]}}